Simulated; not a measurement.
{"material": "amorphous SiO₂/largely crystalline HfO₂ with an oxide layer of 75% Be and 25% In", "family": "dipole layers between amorphous silica and largely crystalline hafnia", "design": {"dopant": "In", "codopant": "Be", "share": 75}, "added_cations_1e14_per_cm2": {"Be": 5.44, "In": 1.81}, "method": "Learned potentials made this structure. NEP89 quenched the two films, and PET-MAD relaxed them, and then, with every mass set to 25 u, melted the middle of the stack at 5000 K, held it at 3200 K for 4.5 ps, cooled it to 1400 K in 9 ps and then to 100 K, and relaxed it. r²SCAN at 500 eV (PAW, Γ point, dipole correction) then relaxed it for up to 12 steps, towards 0.12 eV/Å. Atoms tagged 0 stayed where the potentials put them, and those tagged 2 moved as one body. The undoped stacks' and crystalline oxides' values were calculated beforehand in the DFT code, with the same PAW files. A threshold shift is the vacuum step of a blank, which is the same stack with a layer of HfO₂, less this stack's.", "check_against_measurements": "This method missed its check: for six elements, differences between mean shifts were 0.32 V off, where 0.25 was allowed and predicting no change gives 0.44. That supports a large change's direction, and not its size. The other quantities are unchecked. No measured shift was compared for Be. No measured shift was compared for In.", "limits": "There is no silicon channel, gate metal or fixed charge, and the layer was put at the interface by hand. The potentials have no explicit long-range electrostatics. PET-MAD's energies favour large dipoles more than r²SCAN's do, so it probably exaggerates differences between layers. The slab's free faces can set its gap. The melt's height is fixed by an assumed volume for each oxide, which the added thickness mostly repeats.", "note": "This is one small glass. Its step scatters from glass to glass by 0.6 to 1.2 V, depending on the layer, so only the mean of many is a prediction. A state's shares are as the DFT code divides it among the atoms, and another division would give other shares.", "zero_of_the_shifts": "The blank only adds HfO₂ to HfO₂, which should shift nothing, yet its vacuum step lies 0.26 ± 0.05 V from that of the stack with no layer, for an unknown cause. So the zero of these shifts is unsure by about that much, and those from the blank were mostly more negative than the measured ones.", "threshold_shift_of_all_cells_V": {"mean": 0.143, "standard_error": 0.076, "cells": 128, "mean_from_the_stack_with_no_layer": 0.407}, "r2SCAN": {"vacuum_step_hafnia_less_silica_eV": -2.312, "slab_gap_eV": 3.798, "highest_filled_state_shares": {"O": 0.96, "Si": 0.01, "Hf": 0.02, "Be": 0.01, "In": 0.0}, "lowest_empty_state_shares": {"O": 0.49, "Si": 0.0, "Hf": 0.49, "Be": 0.0, "In": 0.01}, "threshold_shift_V": 0.637, "largest_force_left_eV_per_angstrom": 0.087, "dopants": {"Be": {"effective_coordination_number": 3.29, "oxygen_bond_angstrom": 1.582, "share_of_its_oxygens_on_Si": 0.26, "share_of_its_oxygens_on_Hf": 0.79}, "In": {"effective_coordination_number": 4.67, "oxygen_bond_angstrom": 2.129, "share_of_its_oxygens_on_Si": 0.2, "share_of_its_oxygens_on_Hf": 0.9}}, "Si_O_Si_bridges": 43, "oxygens_on_one_Si": 10, "O_O_bonds": 0}, "structure_from_the_learned_potentials": {"cell_angstrom": [10.5, 10.5, 28.0], "elements": "O O O Si O O O Si Si Si O O O O Si O O O O O O O O O O Si Si O O O Si Si O Si O O Si O O O Si Si Si O Si O O Si O O O O O O O O Si O Si O O Si Si O Si O Si Si O Si O O O Hf O O Hf O O Hf O O O Hf O O Hf Hf Hf O O Hf Hf O O O Hf Hf O O O O O O O Hf O Hf Hf Hf O O O O O O O Hf O O Hf O O Hf O Hf O O O Hf Hf O Hf O O O O O O O O Hf Hf O Be O O Be O Be O O O In In O Be Be O Be O", "tags": "10011101101011011000001010011010111000100000101001110010001011000011011122122111111212222111221121222212211112121222111122112111111121211222212111111111111111111", "positions_angstrom": [[8.455, 10.253, 11.945], [8.244, 7.063, 5.182], [1.873, 1.411, 7.001], [2.039, 2.669, 11.308], [1.494, 6.037, 12.629], [2.394, 6.394, 10.205], [1.326, 9.439, 7.27], [8.155, 6.186, 10.98], [10.05, 2.741, 9.613], [7.905, 9.722, 8.477], [7.382, 2.314, 12.042], [9.821, 8.393, 6.46], [9.719, 6.104, 11.215], [8.75, 3.425, 14.702], [4.308, 3.884, 6.39], [3.831, 9.455, 13.882], [5.801, 3.446, 10.196], [9.495, 9.501, 8.807], [7.973, 9.884, 5.266], [5.726, 4.216, 5.667], [7.394, 2.097, 5.534], [3.8, 10.243, 7.495], [0.249, 1.955, 15.735], [7.485, 3.846, 7.583], [7.665, 6.069, 9.423], [7.238, 3.66, 5.97], [0.405, 1.994, 6.75], [0.972, 3.14, 10.188], [7.296, 5.025, 11.769], [1.698, 5.361, 7.737], [4.789, 10.31, 12.918], [2.68, 9.256, 8.118], [3.364, 3.454, 10.701], [2.548, 10.062, 11.134], [9.378, 1.648, 10.559], [7.784, 0.582, 7.596], [1.443, 4.853, 6.206], [3.001, 4.612, 5.696], [1.886, 1.024, 11.457], [8.394, 4.509, 5.192], [8.338, 4.94, 8.441], [3.43, 1.327, 7.39], [1.965, 6.646, 8.676], [0.536, 7.417, 8.733], [7.305, 9.246, 11.454], [4.382, 4.26, 7.994], [9.157, 4.065, 9.505], [0.031, 8.687, 7.862], [7.431, 8.528, 7.438], [2.326, 9.787, 9.576], [4.104, 10.337, 11.449], [6.154, 9.484, 12.565], [0.649, 3.451, 6.113], [0.347, 5.81, 5.403], [7.057, 9.579, 9.865], [4.195, 2.248, 6.303], [9.213, 5.822, 5.718], [9.158, 5.789, 7.345], [6.45, 3.614, 11.704], [9.852, 1.128, 5.87], [4.014, 6.815, 12.218], [9.434, 1.95, 14.8], [8.248, 0.815, 6.042], [3.086, 7.684, 8.057], [8.273, 8.459, 6.023], [10.147, 2.132, 8.145], [2.511, 7.024, 11.719], [4.353, 3.327, 9.413], [3.798, 1.894, 8.862], [8.705, 1.348, 11.98], [7.003, 6.722, 14.326], [7.712, 7.657, 11.693], [9.158, 1.104, 20.543], [5.234, 9.941, 21.243], [1.574, 10.098, 15.846], [3.96, 2.798, 22.441], [5.433, 6.262, 20.931], [0.982, 9.608, 18.905], [1.99, 6.55, 19.396], [5.501, 6.054, 16.947], [9.388, 6.116, 16.486], [9.958, 5.793, 18.887], [8.33, 0.856, 15.398], [2.854, 7.824, 22.187], [6.748, 7.83, 17.296], [1.066, 4.474, 20.748], [5.327, 2.728, 20.901], [7.787, 1.062, 22.079], [0.396, 6.471, 20.731], [5.994, 1.955, 16.247], [2.906, 7.748, 17.245], [4.886, 2.806, 14.83], [2.613, 4.477, 22.05], [3.414, 9.779, 22.636], [8.83, 3.748, 20.207], [7.185, 7.234, 19.81], [10.495, 2.673, 21.008], [2.484, 4.588, 18.707], [6.033, 8.21, 21.732], [6.882, 6.049, 22.428], [3.82, 4.382, 20.405], [6.348, 4.447, 20.524], [3.816, 4.95, 17.26], [8.748, 9.583, 22.041], [1.159, 8.419, 21.278], [8.59, 7.156, 18.209], [8.406, 2.692, 17.353], [7.454, 9.467, 16.082], [7.45, 3.616, 18.654], [8.008, 7.683, 21.602], [7.293, 0.262, 17.62], [9.156, 2.732, 22.56], [3.227, 4.83, 14.365], [1.482, 2.807, 22.613], [1.584, 6.233, 22.492], [1.138, 0.816, 21.072], [5.326, 9.417, 19.123], [5.328, 0.653, 17.829], [9.694, 1.558, 13.24], [3.267, 2.214, 15.846], [10.245, 9.912, 20.479], [3.887, 7.852, 20.529], [3.337, 10.444, 17.633], [2.569, 6.056, 15.809], [6.171, 0.119, 22.818], [3.433, 9.133, 15.758], [9.464, 8.018, 20.033], [1.287, 5.085, 17.047], [5.028, 1.264, 13.585], [1.818, 1.434, 16.833], [8.187, 5.213, 15.14], [5.387, 9.791, 16.148], [7.92, 4.375, 21.926], [5.09, 6.62, 18.841], [6.451, 1.0, 20.514], [1.769, 2.722, 18.499], [8.679, 8.713, 14.526], [6.681, 2.814, 22.409], [9.312, 6.108, 21.938], [3.837, 1.002, 20.565], [4.038, 6.09, 22.45], [2.688, 8.614, 18.934], [2.713, 1.198, 22.211], [6.013, 4.634, 15.45], [5.96, 7.996, 18.775], [9.182, 8.762, 17.14], [2.041, 8.62, 11.792], [7.572, 1.598, 16.625], [7.316, 5.341, 17.69], [8.291, 7.417, 13.714], [9.372, 6.217, 13.76], [1.648, 7.58, 15.013], [5.665, 2.609, 18.781], [0.036, 8.733, 15.469], [5.155, 5.95, 13.636], [1.808, 3.316, 12.74], [2.214, 4.674, 13.178], [10.38, 6.065, 12.557], [4.43, 7.04, 15.468], [10.398, 5.465, 17.448], [5.421, 3.868, 12.953]]}, "structure_after_r2SCAN": {"cell_angstrom": [10.5, 10.5, 28.0], "elements": "O O O Si O O O Si Si Si O O O O Si O O O O O O O O O O Si Si O O O Si Si O Si O O Si O O O Si Si Si O Si O O Si O O O O O O O O Si O Si O O Si Si O Si O Si Si O Si O O O Hf O O Hf O O Hf O O O Hf O O Hf Hf Hf O O Hf Hf O O O Hf Hf O O O O O O O Hf O Hf Hf Hf O O O O O O O Hf O O Hf O O Hf O Hf O O O Hf Hf O Hf O O O O O O O O Hf Hf O Be O O Be O Be O O O In In O Be Be O Be O", "tags": "10011101101011011000001010011010111000100000101001110010001011000011011122122111111212222111221121222212211112121222111122112111111121211222212111111111111111111", "positions_angstrom": [[8.446, 10.301, 11.951], [8.244, 7.063, 5.182], [1.873, 1.411, 7.001], [2.045, 2.699, 11.29], [1.484, 6.083, 12.603], [2.391, 6.393, 10.2], [1.326, 9.439, 7.27], [8.171, 6.216, 10.955], [10.057, 2.752, 9.601], [7.905, 9.722, 8.477], [7.393, 2.355, 12.014], [9.821, 8.393, 6.46], [9.741, 6.161, 11.145], [8.73, 3.507, 14.672], [4.308, 3.884, 6.39], [3.765, 9.551, 13.77], [5.817, 3.46, 10.159], [9.495, 9.501, 8.807], [7.973, 9.884, 5.266], [5.726, 4.216, 5.667], [7.394, 2.097, 5.534], [3.8, 10.243, 7.495], [0.292, 2.111, 15.662], [7.485, 3.846, 7.583], [7.658, 6.082, 9.411], [7.238, 3.66, 5.97], [0.405, 1.994, 6.75], [0.98, 3.158, 10.166], [7.32, 5.054, 11.751], [1.698, 5.361, 7.737], [4.781, 10.368, 12.835], [2.68, 9.256, 8.118], [3.377, 3.472, 10.688], [2.552, 10.1, 11.101], [9.391, 1.652, 10.538], [7.784, 0.582, 7.596], [1.443, 4.853, 6.206], [3.001, 4.612, 5.696], [1.904, 1.055, 11.46], [8.394, 4.509, 5.192], [8.338, 4.94, 8.441], [3.43, 1.327, 7.39], [1.965, 6.646, 8.676], [0.536, 7.417, 8.733], [7.313, 9.279, 11.455], [4.382, 4.26, 7.994], [9.155, 4.073, 9.51], [0.031, 8.687, 7.862], [7.431, 8.528, 7.438], [2.296, 9.825, 9.554], [4.125, 10.375, 11.352], [6.138, 9.506, 12.542], [0.649, 3.451, 6.113], [0.347, 5.81, 5.403], [7.063, 9.579, 9.868], [4.195, 2.248, 6.303], [9.213, 5.822, 5.718], [9.158, 5.789, 7.345], [6.464, 3.646, 11.657], [9.852, 1.128, 5.87], [4.007, 6.879, 12.173], [9.466, 2.057, 14.748], [8.248, 0.815, 6.042], [3.086, 7.684, 8.057], [8.273, 8.459, 6.023], [10.147, 2.132, 8.145], [2.5, 7.07, 11.688], [4.359, 3.329, 9.4], [3.798, 1.894, 8.862], [8.715, 1.393, 11.958], [6.966, 6.812, 14.278], [7.747, 7.69, 11.724], [9.129, 1.234, 20.404], [5.206, 10.071, 21.104], [1.557, 10.203, 15.737], [3.932, 2.928, 22.302], [5.405, 6.392, 20.792], [0.95, 9.763, 18.763], [1.967, 6.664, 19.291], [5.472, 6.171, 16.815], [9.393, 6.252, 16.366], [9.928, 5.908, 18.764], [8.407, 0.93, 15.35], [2.825, 7.954, 22.048], [6.727, 7.946, 17.173], [1.037, 4.604, 20.609], [5.299, 2.858, 20.762], [7.759, 1.192, 21.94], [0.367, 6.601, 20.592], [6.085, 2.047, 16.112], [2.821, 7.85, 17.13], [4.908, 2.865, 14.748], [2.585, 4.607, 21.911], [3.386, 9.909, 22.497], [8.796, 3.877, 20.078], [7.169, 7.336, 19.674], [10.466, 2.802, 20.868], [2.44, 4.702, 18.591], [6.004, 8.34, 21.593], [6.854, 6.179, 22.289], [3.791, 4.512, 20.266], [6.319, 4.577, 20.385], [3.784, 5.089, 17.166], [8.719, 9.713, 21.902], [1.13, 8.549, 21.139], [8.574, 7.286, 18.074], [8.44, 2.729, 17.342], [7.431, 9.562, 15.942], [7.429, 3.738, 18.521], [7.98, 7.813, 21.463], [7.264, 0.335, 17.51], [9.128, 2.861, 22.421], [3.227, 4.896, 14.301], [1.454, 2.937, 22.474], [1.555, 6.363, 22.353], [1.109, 0.946, 20.933], [5.327, 9.534, 18.99], [5.311, 0.77, 17.666], [9.722, 1.648, 13.194], [3.358, 2.236, 15.87], [10.216, 10.042, 20.34], [3.858, 7.982, 20.39], [3.316, 10.504, 17.555], [2.521, 6.17, 15.702], [6.142, 0.248, 22.679], [3.408, 9.225, 15.642], [9.439, 8.15, 19.894], [1.254, 5.187, 16.933], [5.035, 1.315, 13.5], [1.814, 1.509, 16.778], [8.171, 5.313, 15.062], [5.359, 9.903, 16.008], [7.891, 4.505, 21.787], [5.082, 6.752, 18.706], [6.422, 1.13, 20.375], [1.734, 2.821, 18.42], [8.644, 8.791, 14.4], [6.652, 2.944, 22.27], [9.284, 6.238, 21.799], [3.808, 1.132, 20.426], [4.01, 6.22, 22.311], [2.658, 8.755, 18.799], [2.684, 1.328, 22.072], [5.969, 4.715, 15.338], [5.955, 8.115, 18.636], [9.163, 8.881, 17.014], [2.034, 8.66, 11.753], [7.628, 1.652, 16.576], [7.312, 5.431, 17.483], [8.241, 7.491, 13.58], [9.332, 6.282, 13.667], [1.598, 7.677, 14.889], [5.645, 2.728, 18.632], [0.004, 8.866, 15.333], [5.146, 5.991, 13.564], [1.8, 3.36, 12.713], [2.203, 4.722, 13.131], [10.375, 6.131, 12.499], [4.38, 7.167, 15.371], [10.372, 5.587, 17.333], [5.412, 3.909, 12.877]]}, "run_times": ["melt and quench of 2 cells with the learned potential PET-MAD, 64 runs (161 atoms): 4,097 to 6,039 s each on 4 vCPUs (AMD EPYC).", "r²SCAN relaxation, 128 runs (161 atoms): 120 to 942 s each on 16 vCPUs (AMD EPYC, Intel Xeon).", "HSE06 single point, 4 runs (161 atoms): 430 to 622 s each on 16 vCPUs (AMD EPYC)."]}